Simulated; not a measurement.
{"material": "A free film of monoclinic (P2₁/c) Hf0.5Zr0.5O2 with (110) faces, 8 layers of cations thick, with its lattice free, bare", "series": ["A free film of monoclinic (P2₁/c) Hf0.5Zr0.5O2 with (110) faces, 8 layers of cations thick, bare. What changes is the strain.", "A free film of a compound in the phase monoclinic (P2₁/c) with (110) faces, 8 layers of cations thick, with its lattice free, bare. What changes is the compound.", "A free film of Hf0.5Zr0.5O2 with faces that come from the fluorite cube's {110}, 8 layers of cations thick, with its lattice free, bare. What changes is the phase and its face."], "method": "Plane-wave PAW DFT in VASP 6.6.1, with static nuclei and a 600 eV cutoff, on a neutral periodic film of Zr8Hf8O32 with 14 Å of vacuum and a dipole correction. It was cut from the crystal's r²SCAN+rVV10 structure (indexed on a cell of 5.109, 5.208 and 5.269 Å at 90.0°, 99.2° and 90.0°), with a face of 5.269 × 7.295 Å at 96.4°. Hf and Zr fill alternate planes, which cross the film. Energies are on a 2×1 k-mesh that is shifted off Γ. Levels are on a 2×2 one with Γ, which can miss a band's edge, and so are HSE06's energies, as differences from r²SCAN+rVV10's. One-shot HSE06 is HSE06's energy and levels on r²SCAN+rVV10's orbitals, without self-consistency. There is no vibrational energy, substrate or electrode. It began as the film that was found at that lattice with the help of the learned potential PET-MAD, whose search is in its own record, and r²SCAN+rVV10 then relaxed its atoms and its face's cell, with steps from PET-MAD. Areas are those before that, and its bonds are compared with the crystal's with that strain undone. Every atom was free, with no symmetry. The other functionals' values are single points on that structure and on its crystal's. By our own marks, a film keeps its phase if at most a twentieth of its middle layers' bonds break, as few are new, and as vectors they lie within 0.42 Å of the crystal's on average. A bond that moves by over 1.2 Å counts as broken.", "known_errors": ["r²SCAN+rVV10's bare surface energies, as means over Wulff shapes, against 17 measured on oxides, nearly all by calorimetry on powders: 28% off on average (our mark is 25%), and 7 are too large in size; the changes between them are 79% off (mark 50%), and 37 of 49 go the right way. This missed our marks. The measurements disagree too: monoclinic ZrO2 has 3.45 J/m² by its heat of solution (Radha et al., 2009), and 1.93 by that of adsorbing water (Drazin and Castro, 2015).", "r²SCAN+rVV10's shifts of the outer atoms, against 18 from diffraction on TiO2, Al2O3, MgO and ZnO: 64% off on average (our mark is 40%), and 12 are too large in size; 16 of 18 have the right sign. This missed our marks.", "The crystals' ionisation energies in HSE06, one-shot or self-consistent, against 9 from photoemission on oxides and GaN: 7% off on average (our mark is 10%), and 3 are too large in size; the changes between them are 71% off (mark 50%), and 24 of 27 go the right way. This missed our marks.", "A search with twice the effort, from another seed, found a lower form, by over 0.02 J/m², in 0 of 40 bare films that keep their phase. The largest gain was 0.00 J/m², or 0% of their mean surface energy.", "The records give the forms so found, but a film with no such start may have missed as much.", "In PBEsol, Quantum ESPRESSO's energies for each area differ from VASP's by 1.1% on average, in 82 of our bare films.", "On average over the 306 of our bare Hf0.5Zr0.5O2 films that had both, one-shot HSE06 differs from self-consistent HSE06 by 0.2% in the energy for each area, +0.05 eV (+0.6%) in the ionisation energy and +0.13 eV (+2.4%) in the gap."], "thickness_at_the_crystal's_density_nm": 1.45, "r²SCAN+rVV10_phase": "Of the 78 bonds that its middle has as cut, it has broken 0, and it has made 0 new. As vectors they lie 0.17 Å from the crystal's. The coordination there is 6.6. So it keeps its phase.", "energies": {"about": "The film's energy over that of its crystal, for the area of its two faces, so it's their mean.", "surface_energy_J_per_m2": {"r²SCAN+rVV10": 1.766, "r²SCAN": 1.535, "PBEsol": 1.419, "LDA": 1.617, "one-shot HSE06": 1.404, "HSE06": 1.4, "spread_as_percent_of_the_main_value": 21}, "the_compound's_usual_phase": "monoclinic (P2₁/c)", "the_film's_energy_over_that_phase's_crystal_meV_per_cation": {"r²SCAN+rVV10": 526.6, "r²SCAN": 457.7, "PBEsol": 423.1, "LDA": 482.1, "one-shot HSE06": 418.5, "HSE06": 417.3}, "its_own_crystal's_part_of_that_meV_per_cation": {"r²SCAN+rVV10": 0.4, "r²SCAN": 0.3, "PBEsol": 0.1, "LDA": 0.3, "one-shot HSE06": 0.1, "HSE06": 0.1}}, "r²SCAN+rVV10_stress": {"principal_strains_percent": [1.82, -1.47], "energy_gained_by_freeing_the_lattice_meV_per_cation": 11.5}, "levels_eV": {"the_top's_vacuum_over_the_bottom's": {"r²SCAN+rVV10": -0.02, "r²SCAN": -0.02, "PBEsol": -0.01, "LDA": 0.0, "HSE06": 0.0}, "about_the_edges": "Against the vacuum beside each face. The film's own edges are its last filled and first empty levels, wherever in the film they lie. The crystal's edges are those of the bulk, placed by the mean potential at the middle layers' cations, so they leave out surface states and confinement.", "the_film's_own_edges": {"r²SCAN+rVV10": {"top": {"ionisation_energy": 6.07, "electron_affinity": 1.85}, "bottom": {"ionisation_energy": 6.09, "electron_affinity": 1.87}, "gap": 4.22}, "one-shot HSE06": {"top": {"ionisation_energy": 6.82, "electron_affinity": 1.46}, "bottom": {"ionisation_energy": 6.84, "electron_affinity": 1.47}, "gap": 5.37}, "HSE06": {"top": {"ionisation_energy": 6.77, "electron_affinity": 1.56}, "bottom": {"ionisation_energy": 6.76, "electron_affinity": 1.56}, "gap": 5.21}}, "the_crystal's_edges": {"r²SCAN+rVV10": {"top": {"ionisation_energy": 6.19, "electron_affinity": 1.87}, "bottom": {"ionisation_energy": 6.21, "electron_affinity": 1.89}, "gap": 4.32}, "one-shot HSE06": {"top": {"ionisation_energy": 6.92, "electron_affinity": 1.42}, "bottom": {"ionisation_energy": 6.94, "electron_affinity": 1.44}, "gap": 5.5}, "HSE06": {"top": {"ionisation_energy": 6.86, "electron_affinity": 1.45}, "bottom": {"ionisation_energy": 6.86, "electron_affinity": 1.45}, "gap": 5.41}}}, "r²SCAN+rVV10_structure": {"about": "Coordinations are Hoppe's effective ones, with their weighted bond lengths. An anion's charge is Bader's, with its hydrogens'. A face's anions are those down to 1.2 Å under its outer layer of cations.", "space_group_within_0.05_A": "P1", "its_cut_leaves_two_like_faces": true, "the_crystal": {"coordination": 6.7, "bond_A": 2.134, "bader_charge_e": 2.66, "anions": ["4 O on 3 cations at 2.09 Å, -1.31 e", "4 O on 4 cations at 2.20 Å, -1.36 e"]}, "layers_of_cations_from_the_top": {"coordination": [5.4, 6.4, 6.6, 6.7, 6.7, 6.6, 6.4, 5.3], "bond_A": [2.075, 2.13, 2.122, 2.128, 2.128, 2.122, 2.129, 2.074], "bader_charge_e": [2.59, 2.64, 2.66, 2.66, 2.66, 2.66, 2.64, 2.59]}, "spacings_between_them_A": [1.252, 2.261, 1.433, 2.173, 1.432, 2.269, 1.242], "their_changes_from_the_crystal's_percent": [-17.2, 7.1, -5.2, 3.0, -5.3, 7.5, -17.8], "each_face's_anions_and_any_foreign_ones_inside": {"top": ["1 O on 2 cations at 1.99 Å, -1.25 e", "4 O on 3 cations at 2.11 Å, -1.31 e"], "bottom": ["1 O on 2 cations at 1.99 Å, -1.26 e", "4 O on 3 cations at 2.11 Å, -1.31 e"]}, "cell_A": [[5.365, -0.006, 0.0], [-0.841, 7.144, 0.0], [0.0, 0.0, 26.9]], "fractional_positions": {"O": "0.3658 0.5258 0.7406; 0.8918 0.5348 0.7391; 0.4781 0.9494 0.7343; 0.9990 0.0198 0.7306; 0.7824 0.2693 0.6801; 0.2921 0.3095 0.6672; 0.8909 0.7492 0.6634; 0.3849 0.7357 0.6592; 0.4780 0.0380 0.6084; 0.9801 0.0488 0.6061; 0.5952 0.4626 0.6027; 0.1026 0.5237 0.5856; 0.8515 0.7737 0.5498; 0.3603 0.8380 0.5330; 0.9780 0.2475 0.5266; 0.4785 0.2530 0.5259; 0.5583 0.5515 0.4735; 0.0587 0.5578 0.4727; 0.6821 0.9678 0.4678; 0.1921 0.0368 0.4501; 0.9394 0.2866 0.4142; 0.4459 0.3458 0.3978; 0.0570 0.7567 0.3935; 0.5592 0.7663 0.3910; 0.6524 0.0692 0.3406; 0.1477 0.0567 0.3365; 0.7525 0.4973 0.3331; 0.2603 0.5420 0.3185; 0.0483 0.7948 0.2701; 0.5688 0.8525 0.2663; 0.1422 0.2710 0.2607; 0.6719 0.2780 0.2594", "Hf": "0.0812 0.3052 0.7259; 0.6140 0.5114 0.6810; 0.1666 0.8080 0.5971; 0.7030 0.0174 0.5436; 0.2529 0.3182 0.4627; 0.7815 0.5283 0.4096; 0.3511 0.8248 0.3252; 0.8702 0.0405 0.2786", "Zr": "0.1690 0.7670 0.7226; 0.6876 0.9835 0.6744; 0.2547 0.2795 0.5902; 0.7840 0.4906 0.5371; 0.3335 0.7899 0.4564; 0.8714 0.0001 0.4031; 0.4228 0.2966 0.3188; 0.9552 0.5051 0.2730"}}, "run_times": ["a crystal's r²SCAN+rVV10 relaxation in VASP, with steps from PET-MAD, 6 runs (12 to 24 atoms): 246 to 776 s each on 16 vCPUs (AMD EPYC, Intel Xeon).", "a search of the faces with the learned potential PET-MAD, 2 runs (48 atoms): 259 to 356 s each on 16 vCPUs (AMD EPYC, Intel Xeon).", "a film's r²SCAN+rVV10 relaxation in VASP, with steps from PET-MAD, 2 runs (48 atoms): 281 to 830 s each on 16 vCPUs (AMD EPYC, Intel Xeon).", "relaxations with the learned potential PET-MAD (48 atoms): 29 s on 8 vCPUs (AMD EPYC).", "a film's single points in VASP, in r²SCAN+rVV10, r²SCAN, PBEsol and the LDA, with Bader's charges by critic2 (48 atoms): 580 s on 16 vCPUs (Intel Xeon).", "a film's one-shot HSE06 single point in VASP, after one in r²SCAN+rVV10 (48 atoms): 563 s on 16 vCPUs (AMD EPYC).", "a film's HSE06 single point in VASP, after one in r²SCAN+rVV10 (48 atoms): 4,878 s on 32 vCPUs (AMD EPYC).", "a crystal's single points in VASP, in r²SCAN+rVV10, r²SCAN, PBEsol and the LDA, with Bader's charges by critic2 (12 atoms): 167 s on 8 vCPUs (AMD EPYC).", "a crystal's one-shot HSE06 single point in VASP, after one in r²SCAN+rVV10, 3 runs (12 atoms): 180 to 282 s each on 8 vCPUs (AMD EPYC).", "a crystal's HSE06 single point in VASP, after one in r²SCAN+rVV10, 3 runs (12 atoms): 856 to 929 s each on 32 vCPUs (AMD EPYC).", "a crystal's single points in VASP, in r²SCAN+rVV10, r²SCAN, PBEsol and the LDA, with Bader's charges by critic2, 2 runs (12 atoms): 261 to 322 s each on 16 vCPUs (AMD EPYC)."]}